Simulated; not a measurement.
{"formula": "CsRb2TcBr8", "space_group": "P2/m", "property": "Bader charges", "method": {"name": "r²SCAN+rVV10, with Bader's analysis of the density", "program": "our DFT code", "known_error": "In our tests on over 100 crystals, our DFT code's and VASP's mean charges of an element differed by 0.01 e in the median, and by about 0.3 e at most, in perchlorates, where our DFT code's match a calculation with all the electrons."}, "notes": ["Sites are numbered by element in the order of the structure's list, and are given only where an element's atoms differ by 0.05 e or more.", "A Bader charge is not an oxidation state: in a salt it's usually smaller, and in an alloy it also counts how the atoms share the space.", "Our own script averages the atoms' charges, and gives any maximum of the density on a bond between two like atoms of a non-metal or metalloid to those atoms.", "Electrons between the atoms, as in an electride, count as an atom's unless the density has a maximum there.", "The remaining notes are on the crystal's structure and ground state.", "Without a U, r²SCAN+rVV10 can turn an insulating oxide or halide with moments into a metal.", "r²SCAN+rVV10 can give a metal moments that are too large, or that the real one lacks, and can choose the wrong order."], "caution": "The crystal's structure or ground state is in some doubt; see the notes after the results.", "values": {"mean_charges_e": {"Cs": 0.88, "Rb": 0.84, "Tc": 1.43, "Br": -0.5}, "charges_of_unlike_sites_e": {"Br1": -0.52, "Br2": -0.42, "Br3": -0.53}, "mean_basin_volumes_Å3": {"Cs": 40.4, "Rb": 26.0, "Tc": 13.9, "Br": 36.3}}, "structure": {"cell": {"a": 6.045, "b": 7.199, "c": 9.582, "beta": 106.13}, "sites": [["Cs", "1a", 0, 0, 0], ["Rb", "2n", 0.3464, 0.5, 0.6812], ["Tc", "1c", 0, 0, 0.5], ["Br", "2m", 0.3484, 0, 0.7193], ["Br", "2n", 0.2455, 0.5, 0.0033], ["Br", "4o", 0.1683, 0.2454, 0.3721]], "relaxed_in": "r²SCAN+rVV10", "starting_structure": "a calculated one from the Alexandria database"}, "ground_state": {"method": "r²SCAN+rVV10", "program": "our DFT code", "energy_above_hull_meV_per_atom": 53, "magnetic_order": "antiferromagnetic", "kind_of_order_is_decided_in_this_method": false}, "notes_on_the_results": {"notes": ["The remaining notes are on the crystal's structure and ground state.", "The magnetic order is undecided, since the orders that were compared may have ended in different structures or states."]}, "run_times": {"this_property": ["Our DFT code, r²SCAN+rVV10 single point with Bader charges (24 atoms, 48 k-points, spin-polarised): 30 s on 16 vCPUs (AMD EPYC)."]}}